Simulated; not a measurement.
{"formula": "EuVO4", "space_group": "I4_1/amd", "property": "relaxed structure and ground state", "method": {"name": "B3LYP", "program": "dft", "in_general": "The crystal is relaxed with density functional theory in a plane-wave PAW code, using B3LYP, a hybrid functional that was fitted to molecules, with a fifth of exact exchange, with spin. DFT starts from a learned potential's guess (PET-MAD or PET-OMat) where that lies near the starting structure, and from the starting structure too where the guess goes far. A few collinear magnetic orders are tried wherever a moment survives, and the relaxation keeps the starting symmetry unless such an order lowers it. All this is at 0 K, for perfectly ordered crystals, without zero-point energy, spin–orbit coupling, a Hubbard U or long-range dispersion forces. Here r²SCAN relaxes each crystal first and searches its magnetic orders. B3LYP then relaxes it again on a coarser k-mesh, and its energy is corrected to the usual mesh by the change that r²SCAN shows between the two. In HSE06, where we tested it, that leaves an error of about 2 meV per atom in an insulator, and up to 20 in a metal. Where both functionals give a crystal no moments and a gap of over 0.15 eV, and r²SCAN shows that the coarser mesh displaces its structure, that is corrected in the same way."}, "notes": ["Eu's 4f electrons are in the valence. Functionals often place such levels poorly, and we haven't tested B3LYP on them."], "caution": "Some of these results are doubtful; see the notes after them.", "values": {"volume_Å3_per_atom": 14.22, "density_g_per_cm3": 5.19, "band_gap_eV": 3.24, "least_direct_gap_eV": 3.26, "magnetic_order": "ferromagnetic", "net_spin_moment_μB_per_formula_unit": 6.0, "largest_atomic_spin_moment_μB": 5.9}, "structure": {"origin_choice": 2, "cell": {"a": 7.302, "c": 6.402}, "sites": [["Eu", "4a", 0, 0.75, 0.125], ["V", "4b", 0, 0.25, 0.375], ["O", "16h", 0, 0.0698, 0.2049]], "relaxed_in": "B3LYP", "starting_structure": "a calculated one from the Materials Project", "before_relaxation": {"space_group": "I4_1/amd", "origin_choice": 2, "cell": {"a": 7.295, "c": 6.402}, "sites": [["Eu", "4a", 0, 0.75, 0.125], ["V", "4b", 0, 0.25, 0.375], ["O", "16h", 0, 0.0685, 0.2043]]}}, "notes_on_the_results": {"notes": ["Relaxed EuVO₄: space group I4_1/amd, 12 atoms in the primitive cell, 14.22 Å³ per atom, 5.19 g/cm³", "Neighbours: Eu has 8 O (4 at 2.39 and 4 at 2.49 Å) [distorted EuO₈ triangular dodecahedron]. V has 4 O at 1.71 Å [VO₄ tetrahedron, angles 101 to 114°]. O has 1 V at 1.71 Å and 2 Eu at 2.39 and 2.49 Å. The shortest Eu–V distance is 3.20 Å, Eu–Eu 3.99 Å and V–V 3.99 Å.", "Formation energy: −3.040 eV per atom, from distorted bcc Eu (space group Cmme, antiferromagnetic in the lowest state that our search found in B3LYP), bcc V (space group Im-3m) and O₂ molecules.", "A moment of about 6 μB marks Eu as trivalent, or nearly so. The real trivalent ion has no moment in its ground state, since its orbital moment, which is left out here, cancels its spin. Functionals also tend to put its one empty majority-spin 4f level too low, which can make a gap far too narrow.", "Magnetism: undecided, since B3LYP can't rank its best parallel and opposed orders. The results here are for the one that is ferromagnetic, with a net moment of 6.00 μB per formula unit (μ₀M = 0.819 T). The moments within atomic spheres, whose radii are about 0.4 of each atom's shortest bond and so grow with it, are Eu 5.90 μB. r²SCAN searched the magnetic orders from 21 collinear starts, and its best with opposed spins was then relaxed in B3LYP, as were parallel spins. In B3LYP it lies 0.8 meV per Eu below them, which is too little to rank them. In r²SCAN itself, the best order with opposed spins lies 0.1 meV per Eu above parallel spins.", "This order strains the crystal by up to 0.4% and shifts atoms by up to 0.01 Å, which is averaged out in the structure above.", "r²SCAN had relaxed the crystal to 13.92 Å³ per atom.", "Band gap (B3LYP): 3.24 eV, indirect, from Γ to a point near k = (0, 0, 0.4). Both edges belong to the majority spin. The least direct gap within one spin is 3.26 eV, at Γ. On this structure r²SCAN's gap is 0.44 eV, from a point near k = (0, 0, 0.67) to a point near k = (0, 0, 0.44), and its least direct gap within one spin is 0.46 eV. Here k is in the reciprocal axes of the conventional cell."], "on_the_method": {"caveats": ["A moment of about 6 μB marks Eu as trivalent, or nearly so. The real trivalent ion has no moment in its ground state, since its orbital moment, which is left out here, cancels its spin. Functionals also tend to put its one empty majority-spin 4f level too low, which can make a gap far too narrow."]}}, "run_times": {"this_calculation": ["r²SCAN single point, 12 runs (spin-polarised): from 12 s (12 atoms, 5×5×5 k-mesh, light settings) to 3.0 min (24 atoms, 48 k-points, light settings) on 4 vCPUs, summing to 12 min.", "r²SCAN single point, 3 runs (spin-polarised): from 20 s (12 atoms, 8×8×8 k-mesh) to 96 s (24 atoms, 64 k-points, light settings) on 16 vCPUs, summing to 2.7 min.", "r²SCAN relaxation, 2 runs (12 atoms, spin-polarised): 37 s (6×6×6 k-mesh, 7 steps) and 70 s (5×5×5 k-mesh, 8 steps) on 16 vCPUs (AMD EPYC).", "r²SCAN single point, 5 runs (24 atoms, spin-polarised, light settings): from 7 s to 15 s (both of those: 32 k-points) on 16 vCPUs (Intel Xeon), summing to 60 s.", "r²SCAN single point, 12 runs (12 atoms, spin-polarised): from 13 s (45 k-points) to 56 s (6×6×6 k-mesh) on 4 vCPUs (Intel Xeon), summing to 4.7 min.", "r²SCAN relaxation, 2 runs (spin-polarised): 14 s (12 atoms, 5×5×5 k-mesh, 6 steps) and 15 s (24 atoms, 63 k-points, 5 steps) on 16 vCPUs.", "B3LYP single point, 3 runs (12 atoms, 45 k-points, spin-polarised): 17 to 43 s each on 16 vCPUs (Intel Xeon), summing to 86 s.", "PBEsol+U single point (12 atoms, 3×3×3 k-mesh, spin-polarised): 13 s on 4 vCPUs (Intel Xeon).", "PBEsol+U search for the lowest filling of the orbitals, 2 runs (12 atoms, 3×3×3 k-mesh, spin-polarised, light settings): 26 to 75 s each on 4 vCPUs (Intel Xeon).", "PBEsol+U single point, 3 runs (12 atoms, 3×3×3 k-mesh, spin-polarised): 10 to 14 s each on 4 vCPUs (Intel Xeon), summing to 37 s.", "B3LYP single point, 2 runs (12 atoms, 45 k-points, spin-polarised): 70 to 73 s each on 16 vCPUs.", "B3LYP relaxation, 2 runs (12 atoms, 45 k-points, spin-polarised): 78 s (6 steps) and 1.7 min (5 steps) on 16 vCPUs (Intel Xeon).", "r²SCAN single point with band energies, 2 runs (12 atoms, 6×6×6 k-mesh, spin-polarised): 9 s (bands at 13 k-points) and 20 s (bands at 151 k-points) on 16 vCPUs.", "B3LYP single point with band energies (12 atoms, 45 k-points, bands at 5 k-points, spin-polarised): 51 s on 16 vCPUs (Intel Xeon).", "Together these used 5.1 vCPU-hours."]}}